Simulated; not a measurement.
{"what": "The least recoil energy that knocks Cu off a surface, as in sputtering and in the ion step of plasma atomic layer etching", "surface": "bare Cu(100), then modified (added Cl: 4 in the cell, or 3.9 per nm²)", "kick": "It's given to the Cu atom, along the outward normal.", "series": "Other records change the material, its ending, the modifier, its coverage, the kicked atoms or the angle.", "method": "Born–Oppenheimer molecular dynamics in plane-wave PAW DFT, with r²SCAN in VASP, a cutoff of 400 eV and no dipole correction. It has a shifted 2×2 mesh, Gaussian smearing of 0.2 eV, whose free energy it follows, and the PAW files Cl and Cu.", "search": "The kicked atoms are given one common velocity, and the rest start still, at 0 K. Velocity Verlet moves them on VASP's forces, with no thermostat and a time step that keeps each move under about 0.1 Å. As bonds stretch, the electrons are solved again from spin-polarised starts, and a lower state is taken. A trial near the threshold then goes back to about where that state became the lower. The energy that it still gains is added to the outward motion of the kicked atoms and their ligands. A trial ends once the leading atom has turned back, or has come clear, with whatever it carries, by 2.5 Å more than the covalent radii's sum and at least 4 Å, or by 0.8 Å less once it's over the whole slab and pulled by under 0.2 eV/Å. One that does neither in 1.6 ps or 700 steps, or that nears the slab's next image, counts as not leaving. One that is clear counts as leaving if it has energy to spare. That is its kinetic energy along the normal, less the binding that remains and the numerical drift of the total energy, of which a hot molecule, or one with atoms that weren't kicked, is charged only its rise's share. The binding comes from the slab and the fragment calculated apart, each neutral and as it stands. Kicks are tried until one that takes it off and one that doesn't lie within 6%. That assumes that a stronger kick never does less, which can fail where the atom runs into others or can take them with it. Where that seemed likely, a weaker kick was tried too.", "limits": "This is one site and one direction, and counts only the first flight. What leaves is taken to be neutral, and the electrons stay in their lowest state that was found. Their total spin is free to change, which a real flight may be too quick for, and would then cost more. There are no vibrations, which would spread the threshold, and no spin–orbit coupling, which would lower it for a heavy open-shell atom. It isn't the ion energy at which sputtering begins, since an ion passes on only part of its energy, and that has to be turned outwards.", "check_against_measurements": "Three thresholds in r²SCAN were checked against electron-beam damage. A threshold's largest part is the energy to free an atom, which was checked by 24 elements' cohesive energies, without zero-point or spin–orbit terms. In r²SCAN those are a mean of 0.36 eV (6%) off, and the differences between elements 0.51 eV (25%), of which 94% have the right sign. The three thresholds meet the marks that were set beforehand, but those differences miss theirs, of 20%, so a comparison between elemental solids is rough. Cu's own cohesive energy is 3.86 eV, 10.7% over the measured one (Kittel, 2005). Its bonds to other elements weren't checked.", "slab": "Cu₈₀Cl₄, over 101 Å². The slab was cut from the bulk crystal, with 5 atomic layers. The lowest 2 are held at the bulk's places. The modified layer is the lowest, in r²SCAN+rVV10 in our DFT code, of those that learned potentials proposed after 9,164 trial structures. A plasma leaves a layer that is less ordered, and often thicker. Its lattice is r²SCAN+rVV10's, from our DFT code. Its free atoms were relaxed in r²SCAN in VASP, to a largest force of 0.03 eV/Å.", "threshold_in_r²SCAN": {"eV": 5.28, "between_eV": [5.135, 5.417], "found": "as the middle of those two kicks, to within 2.7%", "the_Cu_leaves_just_above_it_as": "Cu", "ratio_to_the_frozen_removal_energy": 1.2}, "the_kicked_atoms": {"about": "In r²SCAN, before the kick. Bonds are judged by distance, up to 1.25 times the covalent radii's sum, but none is counted between a compound's cations, and only one for an H on a non-metal. Bader's charges scatter by about 0.1 e between like atoms.", "kicked_mass_Da": 63.5, "depth_of_the_Cu_under_the_highest_atom_Å": 1.69, "bonds_to_the_rest_Å": {"Cu–Cu": [2.47, 2.5, 2.5, 2.52, 2.52, 2.54, 2.54, 2.57], "Cu–Cl": [2.47]}, "in_the_way": "Going straight, a kicked Cu would pass 1.80 Å from Cl 82. They're 2.47 Å apart at rest, and their covalent radii sum to 2.34. So it probably has to squeeze past, and the threshold may not be a measure of its bonds alone.", "Bader_charges_e": {"the_kicked_Cu": 0.12, "mean_of_the_atoms_that_hold_it": {"Cl": -0.56, "Cu": 0.07}}}, "frozen_removal_energy": {"about": "The energy to take the kicked atoms far away with every atom frozen, theirs and the slab's, as single points on the r²SCAN structure. The slab and the free atoms are each neutral, and each the lowest that a few starting spins led to. The other methods start from r²SCAN's electronic states, and only rVV10 has long-range dispersion. Nothing relaxes, so it's more than a desorption energy.", "eV": {"r²SCAN": 4.38, "r²SCAN+rVV10": 4.67, "PBEsol": 4.66, "RPBE": 3.21}, "the_methods": "agree that it costs energy", "spread_eV": 1.46, "spread_%_of_r²SCAN's": 33.3, "moments_in_r²SCAN_μB": {"free Cu": 1, "the slab that is left": 0.0}}, "trials_in_r²SCAN": [{"kick_eV": 5.135, "outcome": "the Cu turned back", "after_fs": 320, "steps_calculated": 93, "highest_rise_Å": 3.93, "gained_by_changes_of_spin_state_eV": 0.03, "drift_of_the_total_energy_%_of_the_kick": 0.6}, {"kick_eV": 5.417, "outcome": "Cu leaves", "after_fs": 213, "steps_calculated": 68, "highest_rise_Å": 4.32, "kinetic_energy_along_the_normal_eV": 0.24, "binding_that_remains_eV": 0.15, "spare_eV": 0.03, "gained_by_changes_of_spin_state_eV": 0.04, "drift_of_the_total_energy_%_of_the_kick": 1.0}, {"kick_eV": 5.715, "outcome": "Cu leaves", "after_fs": 181, "steps_calculated": 54, "highest_rise_Å": 4.33, "kinetic_energy_along_the_normal_eV": 0.59, "binding_that_remains_eV": 0.15, "spare_eV": 0.37, "gained_by_changes_of_spin_state_eV": 0.01, "drift_of_the_total_energy_%_of_the_kick": 1.4}, {"kick_eV": 6.438, "outcome": "Cu leaves", "after_fs": 159, "steps_calculated": 59, "highest_rise_Å": 4.55, "kinetic_energy_along_the_normal_eV": 1.3, "binding_that_remains_eV": 0.1, "spare_eV": 1.12, "gained_by_changes_of_spin_state_eV": 0.03, "drift_of_the_total_energy_%_of_the_kick": 1.2}], "the_slowest_flight_that_left": {"about": "In r²SCAN, after the kick of 5.417 eV. The rise, the kinetic energy and the pull are along the normal, for the centre of mass of the kicked atoms with any ligands that hung on them, less any that have broken away. Their moment is that within the PAW spheres, which hold only part of it.", "columns": ["fs", "rise_Å", "kinetic_energy_eV", "the_cell's_potential_energy_eV", "pull_back_eV_per_Å", "moment_μB"], "rows": [[14.24, 0.57, 4.91, 0.51, 1.62, 0.0], [26.28, 1.01, 4.06, 1.21, 2.16, 0.0], [42.24, 1.54, 3.11, 1.69, 1.56, 0.0], [60.02, 2.05, 2.35, 2.5, 1.52, 0.0], [80.7, 2.55, 1.63, 3.43, 1.44, 0.0], [105.93, 3.05, 0.99, 4.16, 1.23, 0.0], [137.19, 3.52, 0.59, 4.48, 0.61, 0.24], [181.85, 4.03, 0.33, 4.6, 0.33, 0.28]], "hardest_pull_eV_per_Å": 2.16, "at_a_rise_of_Å": 1.01, "as_Cu_comes_clear": {"angle_from_the_normal_deg": 35, "kinetic_energy_of_its_sideways_motion_eV": 0.12, "kinetic_energy_of_the_slab_eV": 0.42, "largest_move_of_an_atom_of_the_slab_Å": 0.49}}, "least_energy_of_a_particle_that_could_give_the_kick": {"about": "By the kinematics of one elastic head-on collision, from the r²SCAN threshold. They hold only for one direct hit from behind the atom, as by an electron that has crossed a thin foil, and aren't thresholds for a plasma's ions.", "an_ion_eV": {"He": 23.7, "Ne": 7.21, "Ar": 5.57, "Kr": 5.38, "Xe": 6.0}, "an_electron_keV": 135.0}, "tests_of_the_method": {"The frozen removal energy in r²SCAN on a Γ-centred 3×3 mesh": {"eV": 4.29, "difference_eV": -0.09, "difference_%": -2.1}, "The frozen removal energy in r²SCAN with harder or semicore PAW files at 600 eV": {"eV": 4.42, "difference_eV": 0.03, "difference_%": 0.8}}, "structure": {"about": "In Å, with atoms counted from 0.", "cell": [[10.07, 0.0, 0.0], [0.0, 10.07, 0.0], [0.0, 0.0, 22.8]], "symbols": ["Cu", "Cu", "Cu", "Cu", "Cu", "Cu", "Cu", "Cu", "Cu", "Cu", "Cu", "Cu", "Cu", "Cu", "Cu", "Cu", "Cu", "Cu", "Cu", "Cu", "Cu", "Cu", "Cu", "Cu", "Cu", "Cu", "Cu", "Cu", "Cu", "Cu", "Cu", "Cu", "Cu", "Cu", "Cu", "Cu", "Cu", "Cu", "Cu", "Cu", "Cu", "Cu", "Cu", "Cu", "Cu", "Cu", "Cu", "Cu", "Cu", "Cu", "Cu", "Cu", "Cu", "Cu", "Cu", "Cu", "Cu", "Cu", "Cu", "Cu", "Cu", "Cu", "Cu", "Cu", "Cu", "Cu", "Cu", "Cu", "Cu", "Cu", "Cu", "Cu", "Cu", "Cu", "Cu", "Cu", "Cu", "Cu", "Cu", "Cu", "Cl", "Cl", "Cl", "Cl"], "positions": [[1.259, 1.259, 2.0], [1.259, 3.776, 2.0], [1.259, 6.294, 2.0], [1.259, 8.811, 2.0], [3.776, 1.259, 2.0], [3.776, 3.776, 2.0], [3.776, 6.294, 2.0], [3.776, 8.811, 2.0], [6.294, 1.259, 2.0], [6.294, 3.776, 2.0], [6.294, 6.294, 2.0], [6.294, 8.811, 2.0], [8.811, 1.259, 2.0], [8.811, 3.776, 2.0], [8.811, 6.294, 2.0], [8.811, 8.811, 2.0], [2.518, 2.518, 3.78], [2.518, 5.035, 3.78], [2.518, 7.552, 3.78], [2.518, 0.0, 3.78], [5.035, 2.518, 3.78], [5.035, 5.035, 3.78], [5.035, 7.552, 3.78], [5.035, 0.0, 3.78], [7.552, 2.518, 3.78], [7.552, 5.035, 3.78], [7.552, 7.552, 3.78], [7.552, 0.0, 3.78], [0.0, 2.518, 3.78], [0.0, 5.035, 3.78], [0.0, 7.552, 3.78], [0.0, 0.0, 3.78], [3.769, 3.784, 5.588], [3.769, 6.286, 5.589], [3.769, 8.818, 5.588], [3.769, 1.251, 5.589], [6.301, 3.783, 5.588], [6.301, 6.286, 5.589], [6.301, 8.818, 5.588], [6.301, 1.251, 5.589], [8.804, 3.784, 5.588], [8.804, 6.286, 5.589], [8.804, 8.819, 5.588], [8.804, 1.251, 5.589], [1.266, 3.784, 5.588], [1.266, 6.286, 5.589], [1.266, 8.819, 5.588], [1.266, 1.251, 5.589], [5.035, 5.034, 7.408], [5.035, 7.552, 7.353], [5.035, -0.001, 7.407], [5.035, 2.517, 7.353], [7.553, 5.034, 7.458], [7.553, 7.552, 7.408], [7.553, -0.001, 7.458], [7.553, 2.517, 7.407], [0.0, 5.034, 7.407], [0.0, 7.553, 7.353], [0.0, 0.0, 7.408], [0.0, 2.518, 7.353], [2.518, 5.034, 7.458], [2.518, 7.552, 7.407], [2.518, 0.0, 7.458], [2.518, 2.517, 7.408], [8.8, 6.282, 9.189], [6.305, 8.822, 9.189], [6.304, 1.248, 9.188], [6.305, 3.787, 9.189], [11.339, 6.283, 9.188], [8.801, 8.821, 9.19], [8.8, 1.247, 9.189], [8.801, 3.786, 9.19], [3.765, 6.282, 9.189], [1.27, 8.822, 9.189], [1.269, 1.249, 9.188], [1.27, 3.787, 9.189], [6.304, 6.283, 9.188], [3.766, 8.821, 9.189], [3.766, 1.247, 9.189], [3.766, 3.786, 9.19], [5.034, 7.554, 10.878], [5.035, 2.519, 10.878], [10.07, 7.555, 10.878], [10.07, 2.518, 10.878]], "held_atoms": [0, 1, 2, 3, 4, 5, 6, 7, 8, 9, 10, 11, 12, 13, 14, 15, 16, 17, 18, 19, 20, 21, 22, 23, 24, 25, 26, 27, 28, 29, 30, 31], "kicked_atoms": [64], "direction_of_the_kick": [0, 0, 1], "moves_of_over_0.2_Å_by_the_end_of_the_trial_at_5.417_eV": {"Cu 64": [-0.9, -0.9, 4.32], "Cu 68": [-0.14, -0.03, 0.14], "Cu 69": [-0.03, -0.14, 0.14], "Cu 71": [0.0, 0.43, 0.22], "Cu 76": [0.43, 0.0, 0.23]}}, "run_times": ["r²SCAN relaxation in VASP (84 atoms): 1,700 s on 32 vCPUs (AMD EPYC).", "single point in VASP (r²SCAN), 9 runs (83 to 84 atoms): 465 to 2,127 s each on 32 vCPUs (AMD EPYC, Intel Xeon).", "single points of a free atom or molecule in VASP, in several spin states (r²SCAN), 2 runs (1 atoms): 79 to 137 s each on 16 vCPUs (AMD EPYC, Intel Xeon).", "a leg of a r²SCAN trajectory in VASP, 15 runs (84 atoms): 1,667 to 13,497 s each on 32 vCPUs (AMD EPYC, Intel Xeon).", "single points in VASP (r²SCAN, r²SCAN+rVV10, PBEsol, RPBE), 2 runs (83 to 84 atoms): 763 to 875 s each on 32 vCPUs (AMD EPYC).", "single points of a free atom or molecule in VASP, in several spin states (r²SCAN, r²SCAN+rVV10, PBEsol, RPBE) (1 atoms): 105 s on 16 vCPUs (AMD EPYC).", "r²SCAN single point in VASP, with Bader's charges by critic2 (84 atoms): 552 s on 32 vCPUs (AMD EPYC)."]}